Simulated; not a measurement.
{"formula": "Sr3Ir4Zn2", "space_group": "C2/m", "property": "relaxed structure and formation energy", "method": {"name": "r²SCAN", "program": "dft", "known_error": "On alloys and other crystals with few anions or none in our tests, it missed measured formation enthalpies by 0.05 eV per atom and volumes by 1.5% on average. Its competing phases and elements may have used any of our builds. Put on one zero, their energies agreed within 0.13 meV per atom in nine of ten, but about one magnetic run in fifty ended in another state."}, "notes": ["A learned potential took the relaxation's first steps, and DFT finished it. No distortion of lower symmetry was looked for, except any that an order of spins or orbitals brings, so the crystal may be unstable against one.", "The values with spin–orbit coupling rest on a further run, with no atom moved and the spins started along c. All the others leave it out.", "The hull is built from a list of measured and predicted phases of these elements, in the same method. Most of those were relaxed by a learned potential and then loosely by DFT, which in a few left the potential's cell as it was.", "In our tests the cohesive energies of 22 transition metals missed by 0.4 eV per atom on average, and a compound carries its elements' errors in proportion.", "The states at the Fermi level are averaged over about 0.1 eV.", "A label such as Sr1 counts that element's sites, in the structure's order.", "The formation energy is relative to fcc Sr (ferromagnetic in r²SCAN, unlike the real metal; the moments lower that metal by about 8 meV per Sr atom), fcc Ir and hcp Zn.", "Our list of phases has no other structure of this formula, so none was compared.", "The magnetic orders were compared without spin–orbit coupling, which is strong on Ir, and can change which is lowest."], "caution": "Some of these results are doubtful; see the notes after them.", "values": {"formation_energy_eV_per_atom": -0.375, "energy_above_hull_meV_per_atom": 1, "cohesive_energy_eV_per_atom": 4.47, "band_gap_eV": 0.0, "states_at_fermi_level_per_eV_per_atom": 0.65, "unenhanced_sommerfeld_coefficient_mJ_per_K2_per_mol_of_atoms": 1.54, "density_g_per_cm3": 9.52, "volume_Å3_per_atom": 22.54, "magnetic_order": "ferromagnetic", "kind_of_order_is_decided_in_this_method": false, "net_moment_μB_per_formula_unit": 1.11, "formation_energy_with_spin_orbit_eV_per_atom": -0.372, "band_gap_with_spin_orbit_eV": 0.0, "states_at_fermi_level_with_spin_orbit_per_eV_per_atom": 0.56, "dimensions_of_bonding": 3, "is_polar": false, "nearest_neighbours_Å": {"Ir–Ir": 2.5, "Ir–Zn": 2.58, "Sr–Ir": 2.9}, "neighbours": {"Sr1": "8 Ir (2 at 2.90, 2 at 3.49 and 4 at 3.57 Å, the nearest two 180° apart), 6 Zn (4 at 3.73 and 2 at 3.76 Å) and 4 Sr at 3.87 Å", "Sr2": "6 Ir at 3.19 to 3.25 Å, 4 Zn (1 at 3.22, 1 at 3.28 and 2 at 3.59 Å) and 5 Sr (2 at 3.75, 2 at 3.87 and 1 at 3.92 Å)", "Ir1": "2 Ir at 2.50 and 2.70 Å, 2 Zn at 2.58 Å and 6 Sr at 3.19 to 3.49 Å", "Ir2": "3 Ir (2 at 2.55 and 1 at 2.70 Å), 3 Zn at 2.59 Å and 4 Sr (1 at 2.90, 1 at 3.22 and 2 at 3.57 Å)", "Zn": "5 Ir (2 at 2.58 and 3 at 2.59 Å) and 4 Sr (1 at 3.22, 1 at 3.28 and 2 at 3.59 Å)"}, "lowest_mixture_of_other_formulas": [{"formula": "Sr3Ir3Zn", "space_group": "Cmcm", "share_of_atoms": 0.518, "formation_energy_eV_per_atom": -0.37, "structure_is_from": "Alexandria"}, {"formula": "SrIr2Zn3", "space_group": "P6/mmm", "share_of_atoms": 0.296, "formation_energy_eV_per_atom": -0.383, "structure_is_by_analogy": true}, {"formula": "SrIr2", "space_group": "P4_132", "share_of_atoms": 0.185, "formation_energy_eV_per_atom": -0.379, "structure_is_from": "our own calculations"}], "energy_above_that_mixture_meV_per_atom": 1}, "structure": {"cell": {"a": 11.124, "b": 4.401, "c": 8.524, "beta": 103.59}, "sites": [["Sr", "2a", 0, 0, 0], ["Sr", "4i", 0.3726, 0, 0.6247], ["Ir", "4i", 0.0813, 0, 0.6289], ["Ir", "4i", 0.2399, 0, 0.9222], ["Zn", "4i", 0.3327, 0, 0.2313]], "relaxed_in": "r²SCAN", "before_relaxation": {"source": "a calculated one from the Open Quantum Materials Database", "space_group": "C2/m", "cell": {"a": 11.193, "b": 4.416, "c": 8.543, "beta": 102.56}, "sites": [["Sr", "2a", 0, 0, 0], ["Sr", "4i", 0.3715, 0, 0.624], ["Ir", "4i", 0.0789, 0, 0.6305], ["Ir", "4i", 0.243, 0, 0.9241], ["Zn", "4i", 0.3351, 0, 0.2322]]}}, "notes_on_the_results": {"notes": ["The relaxed crystal is itself among the listed phases, one from OQMD.", "The magnetic order is undecided, since the lowest states are too close to rank with confidence. DFT often gives a metal weak moments that the real one lacks, so this one's may not be real."]}, "run_times": {"relaxation_and_ground_state": ["The learned potential PET-MAD, first guess at the structure, which DFT may not use (9 atoms): 13 s on 4 vCPUs (Intel Xeon).", "r²SCAN single point, 2 runs (9 atoms): 13 s (50 k-points, spin-polarised) and 13 s (240 k-points, light settings) on 4 vCPUs (AMD EPYC).", "r²SCAN single point, 29 runs (spin-polarised): from 10 s (9 atoms, 240 k-points, light settings) to 27 s (18 atoms, 240 k-points) on 16 vCPUs (AMD EPYC), summing to 8.2 min.", "r²SCAN relaxation (9 atoms, 200 k-points, spin-polarised, 7 steps): 29 s on 16 vCPUs (AMD EPYC).", "r²SCAN single point, 2 runs (9 atoms, 240 k-points, spin-polarised, light settings): 59 to 64 s each on 16 vCPUs (AMD EPYC).", "r²SCAN single point with band energies (9 atoms, 480 k-points, bands at 347 k-points, spin-polarised): 27 s on 16 vCPUs (AMD EPYC).", "r²SCAN single point with density of states (9 atoms, 98 k-points, 784-point k-mesh for the density of states, spin-polarised): 20 s on 16 vCPUs (AMD EPYC).", "r²SCAN+SOC single point with density of states (9 atoms, 98 k-points, 784-point k-mesh for the density of states): 48 s on 16 vCPUs (AMD EPYC).", "Together these used 3.3 vCPU-hours."]}}